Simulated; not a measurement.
{"formula": "Rb3AcV2O8", "space_group": "P-3m1", "property": "refractive index and optical absorption", "method": {"name": "r²SCAN by independent particles, moved to HSE06's gap, without excitons, local fields, phonons or spin–orbit coupling", "program": "dft", "known_error": "In our tests on 54 crystals with direct gaps over 1.2 eV, it missed the refractive index measured below the gap by 3% on average, while Abbe numbers were about a quarter too high, and absorption near the edge was often only half the measured."}, "notes": ["The onsets share the error of HSE06's gap. In our tests on 35 oxides of early transition metals to which it gave over 4 eV, HSE06's gap was always wider than the measured one, mostly an edge of absorption, by 1.0 eV on average.", "The remaining notes are on the crystal's structure and ground state.", "In a chromate or an alkali metal's vanadate, the gap in r²SCAN can be too wide, as four were by 15 to 23% in our tests."], "caution": "Some of these results are doubtful; see the notes after them.", "structure": {"cell": {"a": 6.221, "c": 8.044}, "sites": [["Rb", "1a", 0, 0, 0], ["Rb", "2d", "1/3", "2/3", 0.3005], ["Ac", "1b", 0, 0, 0.5], ["V", "2d", "1/3", "2/3", 0.7616], ["O", "2d", "1/3", "2/3", 0.9666], ["O", "6i", 0.182, 0.818, 0.6872]], "relaxed_in": "r²SCAN", "starting_structure": "a calculated one from the Alexandria database"}, "values": {"refractive_index_at_long_wavelengths": 1.8, "electronic_permittivity": 3.22, "refractive_index_at_589_nm": 1.83, "refractive_index_at_589_nm_by_polarisation": {"across c": 1.81, "along c": 1.87}, "birefringence_at_long_wavelengths": 0.053, "birefringence_at_589_nm": 0.056, "abbe_number": 31, "onset_of_direct_absorption_at_1_per_μm_eV": 5.2, "onset_above_band_gap_eV": 0.0, "onset_of_direct_absorption_at_10_per_μm_eV": 5.44, "direct_absorption_at_589_nm_per_μm": 0, "efficiency_of_an_ideal_solar_cell_0.5_μm_thick_by_direct_absorption_percent": 0.0}, "ground_state": {"method": "r²SCAN", "program": "dft", "energy_above_hull_meV_per_atom": 0, "magnetic_order": "none"}, "notes_on_the_results": {"notes": ["Every transition is moved up by 1.17 eV, which makes the least direct gap 5.20 eV, as in HSE06. That is also its band gap.", "The transition across r²SCAN's least direct gap, at Γ, is weak: its Kane energy 2|p|²/m is 0.68 eV, as a mean over polarisations (0.56 across c and 0.92 along c). Several states lie at each end, and the Kane energy is summed over those at one end. The first transition at that point whose mean Kane energy is 1 eV or more lies 0.39 eV higher.", "Up to 12 eV, the mean ε₂, smoothed by 0.1 eV, has peaks of 3.7 at 5.8 eV, 3.9 at 7.1 eV, 4.6 at 8.0 eV and 4.5 at 8.4 eV.", "Spin–orbit coupling, which is left out, narrows the least direct gap by 0.08 eV, and may move the onsets by as much."]}, "run_times": {"this_property": ["HSE06 single point with band energies (14 atoms, 18 k-points, bands at 3 k-points): 25 s on 16 vCPUs (Intel Xeon).", "r²SCAN single point with independent-particle optics, 2 runs (14 atoms, 100 k-points): 41 s (1 k-point for the optics, 51 empty bands) and 15 min (75 empty bands, k·p interpolation between the k-points) on 4 vCPUs (Intel Xeon).", "Together these used 70 vCPU-minutes."]}}